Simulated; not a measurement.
{"formula": "Sc2ZrTiN4", "space_group": "P2/m", "property": "plasma frequency and Fermi velocity", "method": {"name": "r²SCAN", "program": "The DFT code and BoltzTraP2 26.3.1", "known_error": "In our tests on 28 metals, its plasma frequencies missed the measured ones by 13% in the median and were mostly too high, most of all in the magnets Fe and FeSn, at 1.7 and 2.6 times the measured."}, "notes": ["BoltzTraP2 interpolated the bands from 4862 irreducible k-points. The sums over the Fermi surface are at 300 K, without spin–orbit coupling. The plasma frequency is Drude's, unscreened. All electrons are taken to have one mean free path λ, which isn't calculated. Correlations that make electrons heavier are left out."], "values": {"plasma_frequency_eV": 5.52, "rms_fermi_velocity_1e5_m_per_s": 6.7, "resistivity_times_mean_free_path_1e-16_ohm_m2": 11.3, "lowest_plasma_frequency_eV": 5.26, "highest_plasma_frequency_eV": 5.78, "resistivity_times_mean_free_path_along_best_axis_1e-16_ohm_m2": 10.5, "resistivity_times_mean_free_path_along_worst_axis_1e-16_ohm_m2": 12.1}, "structure": {"cell": {"a": 5.439, "b": 3.148, "c": 5.47, "beta": 109.37}, "sites": [["Sc", "1a", 0, 0, 0], ["Sc", "1e", 0.5, 0.5, 0], ["Zr", "1f", 0, 0.5, 0.5], ["Ti", "1g", 0.5, 0, 0.5], ["N", "2m", 0.2551, 0, 0.7464], ["N", "2n", 0.2591, 0.5, 0.2584]], "relaxed_in": "r²SCAN", "starting_structure": "a calculated one from the Alexandria database"}, "ground_state": {"method": "r²SCAN", "program": "dft", "energy_above_hull_meV_per_atom": 35, "magnetic_order": "none"}, "notes_on_the_results": {"notes": ["The plasma frequency is 5.78 eV at 3° from a, 5.50 along b and 5.26 at 3° from the normal to the ab plane, with a root mean square of 5.52. On their own k-mesh, these sums have 0.29 states per eV and atom at the Fermi level.", "The resistivity times λ is 10.5 × 10⁻¹⁶ Ω m² at 9° from the normal to the bc plane, 11.6 along b and 12.1 at 9° from c, with a harmonic mean of 11.3."]}, "run_times": {"this_property": ["r²SCAN single point with band energies, 9 runs (8 atoms, 490 k-points): from 6 s (bands at 320 k-points) to 27 s (bands at 666 k-points) on 16 vCPUs, summing to 1.8 min.", "BoltzTraP2, band interpolation and Boltzmann transport, 3 runs (8 atoms, 4 bands): from 8 s (241 irreducible k-points) to 23 s (1,743 irreducible k-points) on 4 vCPUs (AMD EPYC), summing to 40 s.", "BoltzTraP2, band interpolation and Boltzmann transport (8 atoms, 4 bands, 4,862 irreducible k-points): 73 s on 32 vCPUs (AMD EPYC).", "Together these used 70 vCPU-minutes."]}}